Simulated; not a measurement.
{"material": "amorphous Hf₅₆Al₄₄ oxide", "family": "amorphous high-κ oxides", "design": {"base": "Hf", "second": "Al", "second_percent": 44, "third": null, "third_percent": 0, "fourth": null, "fourth_percent": 0, "nitrogen": 0}, "nominal_atomic_percent": {"Al": 15.83, "Hf": 20.14, "O": 64.03}, "method": "One cell of this glass, which learned potentials quenched from the melt and DFT then relaxed. One cell's values scatter about the glass's. Springs kept the hot anions from pairing. So fast a quench leaves more disorder than a real glass has, and the composition may really crystallise or unmix. VASP then calculated the cells in r²SCAN+rVV10 at one k-point, without spin. A cell counts as relaxed if no force is over 0.15 eV/Å. A learned potential proposes how the ions follow a strain or a field, and directions in which it slides are pinned. That can leave one cell's modulus a fifth too high. The moduli are Voigt's averages, an upper bound. Neighbours are counted within 1.32 times the cation's usual distance to its three nearest anions, and their means are over the cations. The mean bond length averages each kind of bond's median. The formation energy is from the elements' crystals and molecules, whose runs had their own cutoff and k-meshes, with no correction. The electrons' responses are plain r²SCAN's. The spectrum is of independent electrons on a finer mesh, with the empty bands raised by HSE06's shift. Tauc's line is fitted where α is 30,000 to 200,000 per cm, and no gap is given where it ends well below the cells' lowest transitions. The index is at 633 nm, from ε∞ in a finite field, with that spectrum's dispersion.", "check_against_measurements": {"summary": "Against measurements on dense films and bulk glasses of oxides and oxynitrides, this method's mean error, and its root-mean-square error in a change, were: density 1% low and 5% (45 cases); Young's modulus 18% low and 21% (29 cases); index 1% high and 3% (34 cases); dielectric constant κ 3% low and 37% (76 cases); Tauc gap 13% low and 23% (31 cases, and 1 with no value). Over amorphous materials of all sorts, they were 1% high and 2% for 50 bond lengths, and 1% high and 13% for 53 coordination numbers. No formation energy or thermal conductivity was compared.", "properties": {"density": {"bar": "met", "least_change_taken_as_resolved": "12%"}, "Young's modulus": {"bar": "missed, with an error in a change of 21% (23% among films), against a bar of 11% and 64% for predicting no change", "least_change_taken_as_resolved": "26%"}, "refractive index": {"bar": "missed, with an error in a change of 4.1% among films, against a bar of 3.5% and 19% for predicting no change", "least_change_taken_as_resolved": "7%"}, "dielectric constant κ": {"bar": "missed, with an error in a change of 37% (45% among films), against a bar of 15% and 90% for predicting no change", "least_change_taken_as_resolved": "57%"}, "Tauc gap": {"bar": "missed, with an error in a change of 23%, against a bar of 9% and 39% for predicting no change", "least_change_taken_as_resolved": "26%"}, "mean bond length": {"bar": "missed, with an error in a change of 2.7% among films, against a bar of 2% and 22% for predicting no change", "least_change_taken_as_resolved": "4%"}, "mean coordination number": {"bar": "missed, with an error in a change of 13% (15% among films), against a bar of 10% and 69% for predicting no change", "least_change_taken_as_resolved": "17%"}}}, "atoms_in_the_cell": {"Al": 16, "Hf": 21, "O": 66}, "density_g_per_cm3": 7.237, "youngs_modulus_gpa": 141.789, "mean_coordination": 5.649, "mean_bond_length_angstrom": 2.002, "formation_energy_ev_per_atom": -3.522, "static_dielectric_constant": 14.38, "refractive_index": 1.942, "tauc_gap_ev": 5.749, "bulk_modulus_gpa": 117.003, "shear_modulus_gpa": 54.617, "electronic_dielectric_constant": 3.679, "hse06_gap_between_levels_at_gamma_ev": 5.433, "failures": [], "structure_from_the_learned_potential": {"cubic_cell_side_angstrom": 10.655, "positions_angstrom": {"Al": [[5.259, 2.914, 3.852], [1.001, 9.649, 9.918], [10.122, 2.342, 10.506], [6.933, 1.881, 6.374], [3.071, 4.936, 7.315], [0.11, 2.04, 3.101], [6.539, 9.532, 7.168], [3.605, 1.911, 6.3], [7.825, 2.45, 3.232], [1.717, 2.403, 8.518], [6.133, 4.884, 5.948], [10.053, 2.01, 5.91], [4.995, 1.325, 8.67], [8.951, 4.864, 4.773], [0.784, 9.284, 2.469], [9.734, 0.667, 8.086]], "Hf": [[7.798, 3.716, 8.741], [8.467, 10.227, 4.45], [5.437, 3.194, 0.392], [8.711, 7.28, 6.802], [5.375, 6.373, 8.83], [1.535, 7.317, 4.78], [5.562, 8.312, 4.479], [5.869, 0.075, 2.292], [4.092, 5.882, 3.044], [2.718, 5.037, 10.419], [7.084, 5.578, 1.783], [8.975, 10.595, 1.108], [1.15, 10.029, 6.385], [6.461, 9.151, 10.167], [1.313, 7.234, 7.981], [8.667, 6.906, 10.063], [1.196, 4.119, 4.986], [2.746, 1.343, 0.715], [2.91, 0.306, 3.795], [0.167, 5.676, 2.262], [3.356, 8.505, 0.481]], "O": [[0.939, 2.082, 4.807], [7.641, 8.437, 8.174], [1.375, 9.448, 4.39], [7.003, 3.669, 6.837], [3.889, 2.056, 4.458], [5.273, 4.7, 1.876], [2.774, 3.527, 6.239], [3.265, 3.385, 0.766], [2.114, 4.096, 8.674], [7.483, 5.793, 8.522], [1.473, 1.09, 2.429], [9.583, 3.637, 9.516], [4.026, 0.952, 2.196], [5.116, 4.568, 4.498], [9.95, 3.835, 5.842], [1.751, 5.824, 6.371], [9.253, 1.847, 4.225], [6.704, 6.913, 0.061], [0.352, 3.792, 3.026], [4.564, 1.423, 10.432], [0.783, 7.516, 2.795], [8.116, 4.316, 3.248], [2.179, 5.44, 3.701], [6.309, 2.523, 9.244], [5.257, 1.716, 6.902], [4.81, 4.835, 9.876], [3.237, 1.645, 8.154], [5.898, 10.385, 8.594], [9.075, 6.205, 1.284], [2.312, 8.433, 6.76], [7.796, 0.722, 2.75], [2.561, 9.356, 2.124], [3.644, 7.443, 4.308], [1.632, 7.99, 9.862], [7.286, 4.21, 0.282], [7.715, 5.814, 5.648], [3.082, 6.27, 8.622], [0.194, 9.753, 0.784], [9.813, 9.878, 2.959], [8.556, 1.864, 7.343], [0.946, 5.272, 0.539], [9.988, 6.827, 8.523], [4.739, 8.121, 9.519], [0.466, 1.722, 7.474], [8.49, 8.788, 0.011], [6.948, 9.277, 3.34], [10.378, 5.875, 4.437], [9.376, 0.843, 9.833], [1.166, 2.022, 10.172], [3.39, 6.556, 1.182], [9.884, 0.104, 6.065], [0.268, 9.882, 8.34], [5.619, 8.249, 6.435], [8.207, 8.473, 5.385], [6.991, 0.143, 0.522], [4.855, 5.424, 7.055], [5.978, 6.778, 3.131], [0.004, 7.86, 6.283], [4.681, 10.015, 3.986], [9.716, 1.933, 1.531], [6.1, 2.401, 2.292], [2.606, 10.292, 10.248], [7.121, 0.088, 6.017], [6.737, 2.374, 4.662], [2.747, 0.4, 5.894], [5.164, 9.187, 1.12]]}}, "structure_relaxed_by_dft": {"cubic_cell_side_angstrom": 10.631, "positions_angstrom": {"Al": [[5.245, 2.904, 3.822], [0.994, 9.61, 9.894], [10.092, 2.365, 10.495], [6.911, 1.875, 6.355], [3.062, 4.923, 7.295], [0.103, 2.026, 3.103], [6.54, 9.496, 7.159], [3.6, 1.907, 6.308], [7.816, 2.448, 3.209], [1.704, 2.41, 8.509], [6.113, 4.866, 5.915], [10.024, 1.997, 5.905], [4.984, 1.305, 8.664], [8.928, 4.851, 4.756], [0.801, 9.282, 2.475], [9.7, 0.655, 8.078]], "Hf": [[7.77, 3.72, 8.716], [8.44, 10.207, 4.434], [5.425, 3.187, 0.372], [8.677, 7.25, 6.79], [5.347, 6.387, 8.763], [1.552, 7.31, 4.777], [5.584, 8.287, 4.491], [5.843, 0.081, 2.281], [4.081, 5.876, 3.033], [2.728, 5.035, 10.391], [7.058, 5.584, 1.761], [8.957, 10.565, 1.11], [1.143, 10.021, 6.373], [6.46, 9.131, 10.149], [1.294, 7.204, 7.955], [8.651, 6.888, 10.036], [1.196, 4.106, 4.973], [2.739, 1.327, 0.715], [2.909, 0.316, 3.806], [0.163, 5.67, 2.269], [3.353, 8.488, 0.471]], "O": [[0.941, 2.053, 4.802], [7.657, 8.443, 8.177], [1.376, 9.443, 4.379], [6.984, 3.662, 6.815], [3.88, 2.062, 4.469], [5.256, 4.691, 1.858], [2.753, 3.507, 6.241], [3.267, 3.366, 0.734], [2.087, 4.108, 8.652], [7.464, 5.804, 8.47], [1.452, 1.065, 2.425], [9.567, 3.646, 9.476], [4.014, 0.996, 2.222], [5.104, 4.558, 4.466], [9.922, 3.818, 5.825], [1.741, 5.804, 6.353], [9.227, 1.825, 4.223], [6.686, 6.905, 0.044], [0.361, 3.778, 3.03], [4.576, 1.379, 10.436], [0.796, 7.51, 2.794], [8.109, 4.304, 3.227], [2.179, 5.426, 3.686], [6.287, 2.511, 9.212], [5.247, 1.706, 6.899], [4.811, 4.834, 9.828], [3.232, 1.661, 8.17], [5.891, 10.353, 8.574], [9.051, 6.202, 1.289], [2.285, 8.407, 6.728], [7.773, 0.715, 2.747], [2.577, 9.359, 2.115], [3.656, 7.424, 4.315], [1.623, 7.953, 9.84], [7.273, 4.219, 0.247], [7.683, 5.797, 5.615], [3.089, 6.268, 8.586], [0.203, 9.729, 0.788], [9.803, 9.867, 2.963], [8.531, 1.847, 7.32], [0.954, 5.247, 0.555], [9.96, 6.788, 8.496], [4.72, 8.118, 9.498], [0.47, 1.695, 7.463], [8.492, 8.767, 0.031], [6.938, 9.25, 3.313], [10.358, 5.858, 4.429], [9.354, 0.859, 9.821], [1.156, 2.027, 10.166], [3.386, 6.546, 1.171], [9.846, 0.091, 6.054], [0.251, 9.848, 8.328], [5.615, 8.176, 6.474], [8.124, 8.45, 5.387], [6.988, 0.146, 0.52], [4.83, 5.38, 7.019], [5.971, 6.774, 3.118], [10.615, 7.84, 6.262], [4.673, 9.976, 3.98], [9.67, 1.953, 1.544], [6.106, 2.405, 2.267], [2.596, 10.264, 10.202], [7.082, 0.08, 5.993], [6.719, 2.363, 4.639], [2.763, 0.39, 5.911], [5.151, 9.174, 1.116]]}}, "run_times": ["melt and quench on the learned potential PET-MAD-S 1.6, 6 runs (100 to 103 atoms): 4,019 to 4,903 s each on 4 vCPUs (Intel Xeon).", "r²SCAN+rVV10 relaxation in VASP, 6 runs (100 to 103 atoms): 232 to 485 s each on 16 vCPUs (AMD EPYC, Intel Xeon).", "r²SCAN response to a field in VASP, 4 runs (100 to 103 atoms): 766 to 1,653 s each on 16 vCPUs (AMD EPYC, Intel Xeon).", "r²SCAN+rVV10 force constants in VASP, 4 runs (100 to 103 atoms): 515 to 827 s each on 16 vCPUs (AMD EPYC, Intel Xeon).", "r²SCAN+rVV10 elastic constants in VASP, 6 runs (100 to 103 atoms): 650 to 1,843 s each on 16 vCPUs (AMD EPYC, Intel Xeon).", "HSE06 levels in VASP, 4 runs (100 to 103 atoms): 132 to 432 s each on 16 vCPUs (AMD EPYC, Intel Xeon).", "r²SCAN optical spectrum in VASP, 4 runs (100 to 103 atoms): 606 to 809 s each on 16 vCPUs (AMD EPYC)."]}